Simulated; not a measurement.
{"formula": "C20H18Fe3N4O18", "space_group": "P-1", "property": "magnetic ground state among collinear orders", "method": {"name": "r²SCAN+rVV10", "program": "dft", "known_error": "On insulators without a U in our tests, it told rightly whether a magnet has a net moment or is an antiferromagnet in 124 of 135, missed measured ordered moments by 0.4 μB on average, and gave an order to 9 of 22 that really have none. Its competing phases and elements may have used any of our builds. Put on one zero, their energies agreed within 0.13 meV per atom in nine of ten, but about one magnetic run in fifty ended in another state."}, "notes": ["The moments are spins alone, and a site's is that within a sphere whose radius is about 0.4 of its atom's shortest bond.", "A label such as N1 counts that element's sites, in the structure's order.", "Without a U, the gap in r²SCAN+rVV10 of a compound with moments on an open d shell can be several times too narrow."], "caution": "Some of these results are doubtful; see the notes after them.", "structure": {"cell": {"a": 6.336, "b": 9.374, "c": 10.092, "alpha": 107.42, "beta": 90.23, "gamma": 102.05}, "sites": [["N", "2i", 0.271, 0.5083, 0.7695], ["N", "2i", 0.3314, 0.6629, 0.7953], ["H", "2i", -0.0056, 0.0128, 0.7289], ["H", "2i", 0.1568, 0.2709, 0.362], ["H", "2i", 0.1905, 0.1186, 0.4743], ["H", "2i", 0.2317, 0.0018, 0.7778], ["H", "2i", 0.2375, 0.8532, 0.0818], ["H", "2i", 0.3371, 0.0626, 0.3531], ["H", "2i", 0.3603, 0.8361, 0.4728], ["H", "2i", 0.3597, 0.7253, 0.8977], ["H", "2i", 0.4024, 1.0112, 0.1063], ["Fe", "1a", 0, 0, 0], ["Fe", "2i", 0.2053, 0.304, 0.8364], ["C", "2i", 0.1905, 0.3559, 0.1353], ["C", "2i", 0.2033, 0.3942, 0.3874], ["C", "2i", 0.2236, 0.4594, 0.2808], ["C", "2i", 0.2316, 0.4203, 0.6378], ["C", "2i", 0.2457, 0.4855, 0.5256], ["C", "2i", 0.2821, 0.6204, 0.3116], ["C", "2i", 0.3036, 0.6964, 0.1994], ["C", "2i", 0.3059, 0.6463, 0.5567], ["C", "2i", 0.3206, 0.7124, 0.4486], ["C", "2i", 0.3552, 0.7392, 0.7003], ["O", "2i", 0.1154, 0.2155, 0.117], ["O", "2i", 0.1122, 0.0544, 0.8076], ["O", "2i", 0.1353, 0.7207, 0.1499], ["O", "2i", 0.1805, 0.2753, 0.622], ["O", "2i", 0.1975, 0.0339, 0.3899], ["O", "2i", 0.2448, 0.4149, 0.0396], ["O", "2i", 0.2848, 0.9387, 0.0414], ["O", "2i", 0.4217, 0.8841, 0.7386], ["O", "2i", 0.4879, 0.7449, 0.1646]], "relaxed_in": "r²SCAN+rVV10", "starting_structure": "a measured one from the Crystallography Open Database"}, "values": {"magnetic_order": "antiferromagnetic", "kind_of_order_is_decided_in_this_method": true, "net_moment_μB_per_formula_unit": 0.0, "site_moments_μB": {"N1": [0.03, -0.03], "Fe1": [3.5, -3.5], "Fe2": [3.45, -3.45], "O1": [0.05, -0.05], "O2": [0.03, -0.03], "O4": [0.04, -0.04], "O6": [0.03, -0.03]}, "list_of_orders": [{"order": "the ground state's order (spins opposed in none of the Fe1–Fe2 pairs at 3.72 Å, all of the Fe2–Fe2 pairs at 5.02 Å, none at 5.29 Å, none at 7.44 Å and all at 7.47 Å)", "energy_meV_per_magnetic_atom": -2.5}, {"order": "spins opposed in none of the Fe1–Fe2 pairs at 3.72 Å, all of the Fe2–Fe2 pairs at 5.02 Å, none at 5.29 Å, none at 7.44 Å and none at 7.47 Å", "energy_meV_per_magnetic_atom": -2.5}, {"order": "spins opposed in none of the Fe1–Fe2 pairs at 3.72 Å, none of the Fe2–Fe2 pairs at 5.02 Å, all at 5.29 Å, none at 7.44 Å and all at 7.47 Å", "energy_meV_per_magnetic_atom": -2.4}, {"order": "spins opposed in all of the Fe1–Fe2 pairs at 3.72 Å, all of the Fe2–Fe2 pairs at 5.02 Å, none at 5.29 Å, none at 7.44 Å and none at 7.47 Å", "energy_meV_per_magnetic_atom": -2.0}, {"order": "parallel spins", "energy_meV_per_magnetic_atom": 0}]}, "ground_state": {"method": "r²SCAN+rVV10", "program": "dft", "energy_above_hull_meV_per_atom": 166}, "notes_on_the_results": {"notes": ["By their coarse meshes of k-points, the list's energies can be several meV off.", "Spins are parallel out to 3.72 Å, and opposed in all of the Fe2–Fe2 pairs at 5.03 Å and in none at 5.29 Å. The spins form alternating (101) layers, 5.0 Å apart.", "This is the lowest state found from 18 collinear starts. The list's distances and energies, per Fe, are from rougher runs with fewer k-points, on the structure relaxed from parallel spins. With the two compared states relaxed and with the full k-points, this state lies 2.6 meV per Fe below parallel spins. The list leaves out further states, from −2.2 up."]}}